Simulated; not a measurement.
{"formula": "CdGaCl3", "space_group": "Pnma", "property": "Bader charges", "method": {"name": "r²SCAN+rVV10, with Bader's analysis of the density", "program": "our DFT code", "known_error": "In our tests on over 100 crystals, our DFT code's and VASP's mean charges of an element differed by 0.01 e in the median, and by about 0.3 e at most, in perchlorates, where our DFT code's match a calculation with all the electrons."}, "notes": ["A Bader charge is not an oxidation state: in a salt it's usually smaller, and in an alloy it also counts how the atoms share the space.", "Our own script averages the atoms' charges, and gives any maximum of the density on a bond between two like atoms of a non-metal or metalloid to those atoms.", "The remaining notes are on the crystal's structure and ground state.", "The gap of a halide in r²SCAN+rVV10 is typically 25 to 35% too narrow, by our tests."], "structure": {"cell": {"a": 9.016, "b": 3.874, "c": 14.244}, "sites": [["Cd", "4c", 0.1719, 0.25, 0.0512], ["Ga", "4c", -0.0142, 0.25, 0.6769], ["Cl", "4c", 0.0144, 0.25, 0.8935], ["Cl", "4c", 0.1612, 0.25, 0.4913], ["Cl", "4c", 0.3007, 0.25, 0.2125]], "relaxed_in": "r²SCAN+rVV10", "starting_structure": "a calculated one from the Alexandria database"}, "values": {"mean_charges_e": {"Cd": 1.21, "Ga": 0.75, "Cl": -0.65}, "mean_basin_volumes_Å3": {"Cd": 15.7, "Ga": 24.0, "Cl": 28.2}}, "ground_state": {"method": "r²SCAN+rVV10", "program": "our DFT code", "energy_above_hull_meV_per_atom": 66, "magnetic_order": "none"}, "run_times": {"this_property": ["Our DFT code, r²SCAN+rVV10 single point with Bader charges (20 atoms, 84 k-points): 11 s on 16 vCPUs (AMD EPYC)."]}}